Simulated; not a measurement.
{"material": "amorphous Al₁O₀.₃₃N₀.₇₈ on 3C-SiC", "family": "amorphous insulators on silicon, germanium and other cubic channels", "design": {"channel": "3C-SiC", "host": "Al", "guest": null, "share": 0.1, "nitrogen": 0.7}, "what": "one periodic stack of amorphous Al₁O₀.₃₃N₀.₇₈ and 3C-SiC(001), with two interfaces", "formula": "Al56C60N54O23Si70", "method": "A stack is periodic, with two abrupt interfaces on 3C-SiC(001), and has no native oxide, interlayer, hydrogen or fixed charge. Both of the channel's faces end in Si. The insulator has just enough extra anions to take the electrons of the faces' cut bonds. The insulator was melted and quenched between the faces by the learned potential PET-MAD, with every mass set to 25 u, under restraints that keep the channel whole, its back bonds free of anions, the anions apart and the film unpolarised. Then r²SCAN relaxed it for up to about eight steps at one k-point, with the channel's inner planes held, and lined up the two sides by the potentials at their atoms. The insulator's edges are medians over 6 cells of the glass alone, which PET-MAD quenched and r²SCAN relaxed. They are from PBE0 with 1/ε∞ of exact exchange, in one snapshot of PET-MAD's zero-point and 300 K vibrations. The channel's edges are HSE06's at r²SCAN's lattice, with the valence edge raised as spin–orbit coupling raises r²SCAN's. The code is our DFT code, but for the channel's lattice and spin–orbit shift and the glass's ε∞, which are VASP's.", "check_against_measurements": {"summary": "This method failed its check, against internal photoemission from one group on 12 channels and photoemission from seven groups on silicon. Between channels, a change in the insulator's conduction edge over the channel's valence edge was 0.68 eV off (root mean square), where 0.5 was allowed and predicting no change gives 0.70. A change of insulator was 0.69 eV off for electrons, against 0.64, and 0.87 for holes, against 0.92. Without silica, both were about twice as far off as predicting no change. Against internal photoemission, the conduction edges of insulators other than silica lay 0.5 eV too low on silicon, on average, and 0.5 eV too high on germanium. Barriers for holes were 0.7 eV too high on average, and Al₂O₃'s and HfO₂'s on silicon 0.9 to 2.3 eV too high. Nine of the alloy channels weren't compared, SiGe among them. The channel's gap, which the barrier for electrons subtracts, is unchecked, as are the density, the permittivity and the bonds.", "properties": {}}, "caveats": ["The potential feels no long-range field, and it sets where the ions near the interface end up, and so the interface's dipole. Melting eight pairs again in r²SCAN moved their mean barriers by up to 0.7 eV, and the standard errors leave that out.", "A stack has a gap if r²SCAN gives it over 0.3 eV at its one k-point. The others are averaged in, and the mean is unsound if they are the majority.", "By our own rule, a cell is partly crystallised if its cations' strongest Bragg peak is over half a perfect crystal's. Glassy ones have 0.15 to 0.4 of it, and some lie between.", "The hybrid's gaps of these glasses can miss those of real films by about 2 eV either way. Silica's is 9.9 eV against a measured 8.9 (Afanas'ev and Stesmans, 2000)."], "this_stack": {"electron_barrier_ev": 1.61, "hole_barrier_ev": 0.535, "r2scan_gap_at_one_k_point_ev": 1.907}, "mean_of_all_stacks": {"electron_barrier_ev": 1.526, "hole_barrier_ev": 0.616, "percent_with_a_gap": 100.0}, "partly_crystallised": false, "strongest_bragg_peak_of_the_cations": 0.428, "mean_atom_of_the_channel_faces": {"bonds_to_insulator_anions": 2.0, "bonds_to_insulator_cations": 0.1, "bonds_along_the_face": 0.0, "share_with_under_four_bonds": 0.0}, "largest_force_left_ev_angstrom": 0.088, "quench_ps": 13.8, "structure_from_learned_potential": {"lattice_angstrom": [[8.708, 4.354, 0.0], [-4.354, 8.708, 0.0], [0.0, 0.0, 31.714]], "sites_fractional": [["Si", 0.0144, 0.0064, 0.4081], ["Si", 0.293, 0.0965, 0.4089], ["Si", 0.2155, 0.4119, 0.4105], ["Si", 0.5035, 0.503, 0.413], ["Si", 0.3784, 0.7882, 0.413], ["Si", 0.7332, 0.9076, 0.4151], ["Si", 0.5761, 0.2011, 0.4208], ["Si", 0.9364, 0.3049, 0.4138], ["Si", 0.7916, 0.5971, 0.4144], ["Si", 0.0723, 0.6971, 0.4074], ["C", 0.2509, 0.2543, 0.3774], ["C", 0.349, 0.9445, 0.3777], ["C", 0.4475, 0.6494, 0.3779], ["C", 0.5491, 0.3475, 0.3802], ["C", 0.6507, 0.0531, 0.3842], ["C", 0.7493, 0.7504, 0.3789], ["C", 0.8539, 0.4473, 0.3809], ["C", 0.9604, 0.1573, 0.3762], ["C", 0.0467, 0.8512, 0.3739], ["C", 0.147, 0.5512, 0.3761], ["Si", 0.1042, 0.203, 0.3417], ["Si", 0.1999, 0.8978, 0.342], ["Si", 0.2995, 0.6008, 0.3424], ["Si", 0.4031, 0.3008, 0.3434], ["Si", 0.5028, 0.9986, 0.3452], ["Si", 0.599, 0.7019, 0.344], ["Si", 0.7007, 0.3964, 0.3453], ["Si", 0.8012, 0.1044, 0.3452], ["Si", 0.896, 0.8001, 0.3422], ["Si", 0.9982, 0.4982, 0.3428], ["C", 0.15, 0.05, 0.3089], ["C", 0.45, 0.15, 0.3089], ["C", 0.35, 0.45, 0.3089], ["C", 0.65, 0.55, 0.3089], ["C", 0.55, 0.85, 0.3089], ["C", 0.85, 0.95, 0.3089], ["C", 0.75, 0.25, 0.3089], ["C", 0.05, 0.35, 0.3089], ["C", 0.95, 0.65, 0.3089], ["C", 0.25, 0.75, 0.3089], ["Si", 0.0, 0.0, 0.2746], ["Si", 0.3, 0.1, 0.2746], ["Si", 0.2, 0.4, 0.2746], ["Si", 0.5, 0.5, 0.2746], ["Si", 0.4, 0.8, 0.2746], ["Si", 0.7, 0.9, 0.2746], ["Si", 0.6, 0.2, 0.2746], ["Si", 0.9, 0.3, 0.2746], ["Si", 0.8, 0.6, 0.2746], ["Si", 0.1, 0.7, 0.2746], ["C", 0.25, 0.25, 0.2403], ["C", 0.35, 0.95, 0.2403], ["C", 0.45, 0.65, 0.2403], ["C", 0.55, 0.35, 0.2403], ["C", 0.65, 0.05, 0.2403], ["C", 0.75, 0.75, 0.2403], ["C", 0.85, 0.45, 0.2403], ["C", 0.95, 0.15, 0.2403], ["C", 0.05, 0.85, 0.2403], ["C", 0.15, 0.55, 0.2403], ["Si", 0.1, 0.2, 0.2059], ["Si", 0.2, 0.9, 0.2059], ["Si", 0.3, 0.6, 0.2059], ["Si", 0.4, 0.3, 0.2059], ["Si", 0.5, 1.0, 0.2059], ["Si", 0.6, 0.7, 0.2059], ["Si", 0.7, 0.4, 0.2059], ["Si", 0.8, 0.1, 0.2059], ["Si", 0.9, 0.8, 0.2059], ["Si", 1.0, 0.5, 0.2059], ["C", 0.15, 0.05, 0.1716], ["C", 0.45, 0.15, 0.1716], ["C", 0.35, 0.45, 0.1716], ["C", 0.65, 0.55, 0.1716], ["C", 0.55, 0.85, 0.1716], ["C", 0.85, 0.95, 0.1716], ["C", 0.75, 0.25, 0.1716], ["C", 0.05, 0.35, 0.1716], ["C", 0.95, 0.65, 0.1716], ["C", 0.25, 0.75, 0.1716], ["Si", 0.0, 0.0, 0.1373], ["Si", 0.3, 0.1, 0.1373], ["Si", 0.2, 0.4, 0.1373], ["Si", 0.5, 0.5, 0.1373], ["Si", 0.4, 0.8, 0.1373], ["Si", 0.7, 0.9, 0.1373], ["Si", 0.6, 0.2, 0.1373], ["Si", 0.9, 0.3, 0.1373], ["Si", 0.8, 0.6, 0.1373], ["Si", 0.1, 0.7, 0.1373], ["C", 0.25, 0.25, 0.103], ["C", 0.35, 0.95, 0.103], ["C", 0.45, 0.65, 0.103], ["C", 0.55, 0.35, 0.103], ["C", 0.65, 0.05, 0.103], ["C", 0.75, 0.75, 0.103], ["C", 0.85, 0.45, 0.103], ["C", 0.95, 0.15, 0.103], ["C", 0.05, 0.85, 0.103], ["C", 0.15, 0.55, 0.103], ["Si", 0.0976, 0.2064, 0.0683], ["Si", 0.1965, 0.9085, 0.0694], ["Si", 0.3012, 0.604, 0.068], ["Si", 0.3996, 0.3026, 0.0694], ["Si", 0.4995, 0.0019, 0.0702], ["Si", 0.5969, 0.6979, 0.0678], ["Si", 0.6991, 0.3998, 0.0682], ["Si", 0.8014, 0.0996, 0.0687], ["Si", 0.8987, 0.8025, 0.0685], ["Si", 0.9982, 0.5037, 0.0683], ["C", 0.1482, 0.0591, 0.033], ["C", 0.4483, 0.1509, 0.0363], ["C", 0.3514, 0.4521, 0.0337], ["C", 0.6446, 0.5477, 0.0309], ["C", 0.5492, 0.8532, 0.0355], ["C", 0.8498, 0.9511, 0.0329], ["C", 0.7526, 0.2492, 0.0345], ["C", 0.0474, 0.3564, 0.0333], ["C", 0.9448, 0.6545, 0.0336], ["C", 0.2449, 0.762, 0.035], ["Si", 0.9979, 0.0091, 0.9985], ["Si", 0.296, 0.1236, 0.0006], ["Si", 0.1971, 0.4115, 1.0], ["Si", 0.5019, 0.4693, 0.9962], ["Si", 0.3896, 0.8348, 0.0048], ["Si", 0.6994, 0.8953, 0.9994], ["Si", 0.6064, 0.1798, 0.0037], ["Si", 0.8956, 0.3086, 0.9985], ["Si", 0.7972, 0.6016, 0.998], ["Si", 0.094, 0.7097, 0.0008], ["Al", 0.1835, 0.9256, 0.791], ["N", 0.8537, 0.6032, 0.6037], ["Al", 0.3395, 0.9063, 0.7069], ["N", 0.6426, 0.0383, 0.9728], ["Al", 0.3696, 0.4614, 0.6481], ["Al", 0.3993, 0.3197, 0.9293], ["Al", 0.2991, 0.62, 0.94], ["N", 0.3588, 0.5141, 0.5869], ["O", 0.0079, 0.3368, 0.75], ["Al", 0.3219, 0.0188, 0.543], ["N", 0.8381, 0.4421, 0.514], ["N", 0.1975, 0.9137, 0.5179], ["N", 0.5129, 0.9865, 0.5277], ["N", 0.8996, 0.8275, 0.5333], ["N", 0.152, 0.5577, 0.8208], ["Al", 0.9814, 0.0108, 0.8555], ["N", 0.2093, 0.9975, 0.6723], ["Al", 0.7917, 0.7773, 0.8983], ["Al", 0.3989, 0.3302, 0.5741], ["Al", 0.6238, 0.8614, 0.7396], ["N", 0.2692, 0.6778, 0.8871], ["N", 0.6349, 0.0723, 0.6219], ["N", 0.0286, 0.7692, 0.6779], ["N", 0.5611, 0.1083, 0.8222], ["N", 0.3613, 0.8731, 0.815], ["N", 0.9384, 0.6538, 0.4446], ["N", 0.0612, 0.1181, 0.5932], ["O", 0.049, 0.8583, 0.9757], ["Al", 0.6654, 0.5038, 0.5], ["Al", 0.9224, 0.8498, 0.7796], ["N", 0.7003, 0.6092, 0.8907], ["O", 0.7468, 0.9038, 0.782], ["O", 0.6929, 0.837, 0.4625], ["N", 0.6177, 0.656, 0.5325], ["Al", 0.4608, 0.1175, 0.6375], ["N", 0.3673, 0.7655, 0.6673], ["N", 0.8478, 0.4578, 0.969], ["O", 0.154, 0.0521, 0.434], ["O", 0.3548, 0.4578, 0.4368], ["Al", 0.3076, 0.5181, 0.8494], ["Al", 0.5579, 0.7182, 0.66], ["O", 0.0717, 0.2595, 0.6649], ["N", 0.5981, 0.7812, 0.6041], ["N", 0.8124, 0.1353, 0.5436], ["N", 0.1494, 0.6346, 0.511], ["Al", 0.7581, 0.4807, 0.6458], ["O", 0.4231, 0.1377, 0.4383], ["O", 0.2112, 0.7501, 0.431], ["N", 0.934, 0.6718, 0.7588], ["N", 0.3094, 0.2104, 0.5355], ["Al", 0.1978, 0.1531, 0.6381], ["O", 0.4661, 0.5943, 0.8279], ["Al", 0.5587, 0.8201, 0.4997], ["O", 0.5521, 0.3141, 0.977], ["Al", 0.8569, 0.5118, 0.912], ["N", 0.1444, 0.7396, 0.5948], ["N", 0.0461, 0.8515, 0.8274], ["N", 0.0274, 0.9856, 0.7516], ["O", 0.921, 0.3533, 0.89], ["Al", 0.0553, 0.4054, 0.6964], ["O", 0.3561, 0.9808, 0.9743], ["Al", 0.5153, 0.999, 0.9318], ["Al", 0.1305, 0.2386, 0.5523], ["N", 0.2571, 0.2699, 0.9689], ["Al", 0.9804, 0.7348, 0.6227], ["Al", 0.2084, 0.6804, 0.6917], ["Al", 0.0358, 0.9595, 0.6941], ["Al", 0.5425, 0.9463, 0.5841], ["O", 0.4737, 0.159, 0.9109], ["N", 0.6242, 0.249, 0.47], ["N", 0.2262, 0.1211, 0.7978], ["Al", 0.2574, 0.7715, 0.4857], ["Al", 0.2616, 0.8617, 0.6269], ["N", 0.0757, 0.4152, 0.555], ["Al", 0.7905, 0.2502, 0.4992], ["Al", 0.9202, 0.0028, 0.5634], ["N", 0.3569, 0.2698, 0.6326], ["N", 0.8679, 0.4962, 0.6956], ["O", 0.0795, 0.3866, 0.4421], ["Al", 0.5716, 0.6766, 0.9308], ["N", 0.8165, 0.3262, 0.615], ["O", 0.954, 0.6712, 0.897], ["N", 0.779, 0.4571, 0.8054], ["Al", 0.0942, 0.6927, 0.8601], ["Al", 0.0189, 0.5009, 0.4951], ["N", 0.2163, 0.4982, 0.6845], ["N", 0.5708, 0.31, 0.553], ["Al", 0.1943, 0.5651, 0.5651], ["Al", 0.5265, 0.6071, 0.5848], ["Al", 0.9362, 0.1961, 0.6342], ["O", 0.4187, 0.7315, 0.967], ["N", 0.1563, 0.5661, 0.9733], ["Al", 0.819, 0.3144, 0.84], ["O", 0.8654, 0.8841, 0.608], ["N", 0.9497, 0.1618, 0.97], ["Al", 0.4065, 0.7189, 0.7821], ["O", 0.891, 0.23, 0.4552], ["N", 0.4529, 0.5057, 0.9434], ["Al", 0.1128, 0.6465, 0.7741], ["N", 0.7151, 0.8084, 0.6892], ["Al", 0.0125, 0.2216, 0.9193], ["N", 0.7338, 0.7465, 0.9665], ["N", 0.4272, 0.7846, 0.4629], ["Al", 0.4248, 0.0423, 0.7891], ["O", 0.5509, 0.7038, 0.7522], ["N", 0.3645, 0.9955, 0.6015], ["N", 0.8862, 0.9547, 0.438], ["Al", 0.0315, 0.1657, 0.7746], ["Al", 0.5135, 0.2336, 0.8597], ["Al", 0.7552, 0.9487, 0.6496], ["N", 0.5664, 0.5306, 0.6447], ["Al", 0.8746, 0.6891, 0.7029], ["Al", 0.2232, 0.197, 0.8507], ["N", 0.105, 0.1122, 0.8855], ["Al", 0.8707, 0.4798, 0.7573], ["Al", 0.0851, 0.7902, 0.541], ["O", 0.8145, 0.9382, 0.8714], ["Al", 0.644, 0.5225, 0.8405], ["Al", 0.7003, 0.2152, 0.5834], ["Al", 0.7616, 0.7362, 0.5704], ["N", 0.8903, 0.1459, 0.82], ["Al", 0.8746, 0.8185, 0.4767], ["Al", 0.4009, 0.799, 0.8655], ["O", 0.6487, 0.3479, 0.8659], ["N", 0.3425, 0.3376, 0.8687], ["O", 0.8924, 0.0554, 0.6695], ["N", 0.5381, 0.8436, 0.9015], ["Al", 0.8946, 0.4422, 0.572], ["N", 0.478, 0.9878, 0.735], ["N", 0.2427, 0.7584, 0.748], ["Al", 0.5061, 0.1832, 0.511], ["N", 0.6469, 0.5456, 0.4424], ["Al", 0.7285, 0.0315, 0.8222]]}, "structure_after_r2scan": {"lattice_angstrom": [[8.708, 4.354, 0.0], [-4.354, 8.708, 0.0], [0.0, 0.0, 31.714]], "sites_fractional": [["Si", 0.0137, 0.0052, 0.4082], ["Si", 0.293, 0.0955, 0.4086], ["Si", 0.2152, 0.409, 0.41], ["Si", 0.5042, 0.5019, 0.4123], ["Si", 0.379, 0.7855, 0.4131], ["Si", 0.7338, 0.9038, 0.4156], ["Si", 0.5769, 0.2003, 0.4217], ["Si", 0.9344, 0.3023, 0.4127], ["Si", 0.7943, 0.5965, 0.4131], ["Si", 0.0732, 0.6956, 0.4072], ["C", 0.251, 0.2526, 0.377], ["C", 0.3489, 0.943, 0.378], ["C", 0.4479, 0.6489, 0.3775], ["C", 0.5501, 0.3457, 0.3803], ["C", 0.6511, 0.0515, 0.3848], ["C", 0.7491, 0.7499, 0.3782], ["C", 0.8552, 0.4459, 0.38], ["C", 0.9605, 0.1554, 0.3757], ["C", 0.0475, 0.8505, 0.3739], ["C", 0.1476, 0.5496, 0.376], ["Si", 0.1042, 0.2022, 0.3416], ["Si", 0.2, 0.8973, 0.3422], ["Si", 0.2996, 0.6007, 0.3425], ["Si", 0.4036, 0.3001, 0.3436], ["Si", 0.5028, 0.9981, 0.3456], ["Si", 0.5991, 0.7018, 0.3439], ["Si", 0.7009, 0.3961, 0.3453], ["Si", 0.8011, 0.1031, 0.3454], ["Si", 0.8965, 0.8003, 0.3423], ["Si", 0.999, 0.4978, 0.3427], ["C", 0.15, 0.05, 0.3089], ["C", 0.45, 0.15, 0.3089], ["C", 0.35, 0.45, 0.3089], ["C", 0.65, 0.55, 0.3089], ["C", 0.55, 0.85, 0.3089], ["C", 0.85, 0.95, 0.3089], ["C", 0.75, 0.25, 0.3089], ["C", 0.05, 0.35, 0.3089], ["C", 0.95, 0.65, 0.3089], ["C", 0.25, 0.75, 0.3089], ["Si", 0.0, 0.0, 0.2746], ["Si", 0.3, 0.1, 0.2746], ["Si", 0.2, 0.4, 0.2746], ["Si", 0.5, 0.5, 0.2746], ["Si", 0.4, 0.8, 0.2746], ["Si", 0.7, 0.9, 0.2746], ["Si", 0.6, 0.2, 0.2746], ["Si", 0.9, 0.3, 0.2746], ["Si", 0.8, 0.6, 0.2746], ["Si", 0.1, 0.7, 0.2746], ["C", 0.25, 0.25, 0.2403], ["C", 0.35, 0.95, 0.2403], ["C", 0.45, 0.65, 0.2403], ["C", 0.55, 0.35, 0.2403], ["C", 0.65, 0.05, 0.2403], ["C", 0.75, 0.75, 0.2403], ["C", 0.85, 0.45, 0.2403], ["C", 0.95, 0.15, 0.2403], ["C", 0.05, 0.85, 0.2403], ["C", 0.15, 0.55, 0.2403], ["Si", 0.1, 0.2, 0.2059], ["Si", 0.2, 0.9, 0.2059], ["Si", 0.3, 0.6, 0.2059], ["Si", 0.4, 0.3, 0.2059], ["Si", 0.5, 1.0, 0.2059], ["Si", 0.6, 0.7, 0.2059], ["Si", 0.7, 0.4, 0.2059], ["Si", 0.8, 0.1, 0.2059], ["Si", 0.9, 0.8, 0.2059], ["Si", 1.0, 0.5, 0.2059], ["C", 0.15, 0.05, 0.1716], ["C", 0.45, 0.15, 0.1716], ["C", 0.35, 0.45, 0.1716], ["C", 0.65, 0.55, 0.1716], ["C", 0.55, 0.85, 0.1716], ["C", 0.85, 0.95, 0.1716], ["C", 0.75, 0.25, 0.1716], ["C", 0.05, 0.35, 0.1716], ["C", 0.95, 0.65, 0.1716], ["C", 0.25, 0.75, 0.1716], ["Si", 0.0, 0.0, 0.1373], ["Si", 0.3, 0.1, 0.1373], ["Si", 0.2, 0.4, 0.1373], ["Si", 0.5, 0.5, 0.1373], ["Si", 0.4, 0.8, 0.1373], ["Si", 0.7, 0.9, 0.1373], ["Si", 0.6, 0.2, 0.1373], ["Si", 0.9, 0.3, 0.1373], ["Si", 0.8, 0.6, 0.1373], ["Si", 0.1, 0.7, 0.1373], ["C", 0.25, 0.25, 0.103], ["C", 0.35, 0.95, 0.103], ["C", 0.45, 0.65, 0.103], ["C", 0.55, 0.35, 0.103], ["C", 0.65, 0.05, 0.103], ["C", 0.75, 0.75, 0.103], ["C", 0.85, 0.45, 0.103], ["C", 0.95, 0.15, 0.103], ["C", 0.05, 0.85, 0.103], ["C", 0.15, 0.55, 0.103], ["Si", 0.0983, 0.2044, 0.0682], ["Si", 0.1973, 0.9062, 0.0694], ["Si", 0.3017, 0.602, 0.0679], ["Si", 0.4004, 0.3006, 0.0692], ["Si", 0.4998, 1.0, 0.07], ["Si", 0.5977, 0.6963, 0.0677], ["Si", 0.6994, 0.3978, 0.0678], ["Si", 0.8017, 0.0979, 0.0685], ["Si", 0.8995, 0.8005, 0.0683], ["Si", 0.9989, 0.5018, 0.0681], ["C", 0.149, 0.0559, 0.0332], ["C", 0.4484, 0.1486, 0.0359], ["C", 0.3521, 0.4493, 0.0334], ["C", 0.6455, 0.5453, 0.0307], ["C", 0.5504, 0.8504, 0.0354], ["C", 0.8507, 0.9484, 0.0331], ["C", 0.7525, 0.2463, 0.0342], ["C", 0.0478, 0.3538, 0.0333], ["C", 0.9459, 0.6521, 0.0335], ["C", 0.2458, 0.7594, 0.0351], ["Si", 0.9988, 0.0055, 0.9989], ["Si", 0.296, 0.1188, 0.0004], ["Si", 0.1972, 0.4083, 0.9998], ["Si", 0.5028, 0.4661, 0.9958], ["Si", 0.3911, 0.8292, 0.005], ["Si", 0.7016, 0.8915, 0.9991], ["Si", 0.6071, 0.1757, 0.0032], ["Si", 0.8968, 0.303, 0.9982], ["Si", 0.7993, 0.5971, 0.9977], ["Si", 0.0954, 0.707, 0.0007], ["Al", 0.1886, 0.9074, 0.7914], ["N", 0.8604, 0.5784, 0.6039], ["Al", 0.3462, 0.8819, 0.7077], ["N", 0.6442, 0.034, 0.9726], ["Al", 0.3762, 0.4368, 0.6495], ["Al", 0.4043, 0.3122, 0.9292], ["Al", 0.3027, 0.6144, 0.9401], ["N", 0.3659, 0.4888, 0.588], ["O", 0.0143, 0.316, 0.7511], ["Al", 0.3287, 0.9944, 0.5441], ["N", 0.8449, 0.4249, 0.5142], ["N", 0.2018, 0.8919, 0.5189], ["N", 0.5197, 0.9649, 0.5283], ["N", 0.9054, 0.8074, 0.533], ["N", 0.1559, 0.5402, 0.8219], ["Al", 0.9886, 0.9958, 0.8569], ["N", 0.2154, 0.9707, 0.6729], ["Al", 0.8017, 0.7627, 0.8995], ["Al", 0.4043, 0.3041, 0.5765], ["Al", 0.6308, 0.8425, 0.74], ["N", 0.2749, 0.6655, 0.8865], ["N", 0.6439, 0.045, 0.6221], ["N", 0.0351, 0.7448, 0.6784], ["N", 0.5662, 0.0934, 0.8228], ["N", 0.3673, 0.856, 0.8143], ["N", 0.9393, 0.6537, 0.4424], ["N", 0.0689, 0.0945, 0.5946], ["O", 0.0499, 0.8553, 0.9758], ["Al", 0.6746, 0.4882, 0.4968], ["Al", 0.9274, 0.8311, 0.7808], ["N", 0.705, 0.5987, 0.8906], ["O", 0.7519, 0.8864, 0.783], ["O", 0.6961, 0.8288, 0.4626], ["N", 0.6223, 0.6328, 0.532], ["Al", 0.4704, 0.0938, 0.6371], ["N", 0.3747, 0.7409, 0.6679], ["N", 0.8492, 0.4521, 0.9691], ["O", 0.1537, 0.0522, 0.4338], ["O", 0.3548, 0.4554, 0.4357], ["Al", 0.3142, 0.5034, 0.8494], ["Al", 0.5651, 0.6939, 0.6608], ["O", 0.0792, 0.2352, 0.6667], ["N", 0.6049, 0.7542, 0.6043], ["N", 0.8262, 0.1174, 0.5429], ["N", 0.1569, 0.6117, 0.5109], ["Al", 0.7658, 0.457, 0.6469], ["O", 0.4238, 0.136, 0.4375], ["O", 0.2118, 0.7486, 0.4313], ["N", 0.9399, 0.6522, 0.76], ["N", 0.3152, 0.1867, 0.5366], ["Al", 0.2049, 0.1281, 0.6401], ["O", 0.4725, 0.5719, 0.8265], ["Al", 0.5635, 0.7989, 0.4997], ["O", 0.5518, 0.3094, 0.9763], ["Al", 0.8613, 0.4977, 0.9118], ["N", 0.1511, 0.7145, 0.5951], ["N", 0.0516, 0.8353, 0.8284], ["N", 0.0336, 0.9646, 0.7524], ["O", 0.9336, 0.3404, 0.891], ["Al", 0.0623, 0.3824, 0.6977], ["O", 0.3561, 0.9749, 0.9744], ["Al", 0.5158, 0.9893, 0.9322], ["Al", 0.1372, 0.2141, 0.5538], ["N", 0.2539, 0.2647, 0.9678], ["Al", 0.9873, 0.7094, 0.6234], ["Al", 0.2151, 0.6565, 0.6926], ["Al", 0.0426, 0.9347, 0.6951], ["Al", 0.5493, 0.9195, 0.5846], ["O", 0.475, 0.1486, 0.9115], ["N", 0.6216, 0.2475, 0.4724], ["N", 0.2311, 0.1029, 0.7982], ["Al", 0.2625, 0.7517, 0.486], ["Al", 0.2691, 0.8369, 0.6277], ["N", 0.0818, 0.3914, 0.5546], ["Al", 0.7941, 0.2352, 0.4997], ["Al", 0.929, 0.9809, 0.5639], ["N", 0.3633, 0.2443, 0.6343], ["N", 0.8754, 0.4743, 0.6967], ["O", 0.0795, 0.3787, 0.4417], ["Al", 0.5747, 0.6686, 0.9301], ["N", 0.8252, 0.3018, 0.616], ["O", 0.9605, 0.6558, 0.898], ["N", 0.7839, 0.4369, 0.8061], ["Al", 0.0991, 0.6766, 0.8605], ["Al", 0.0293, 0.473, 0.4977], ["N", 0.2229, 0.4748, 0.6853], ["N", 0.5759, 0.2782, 0.5572], ["Al", 0.2023, 0.5419, 0.5658], ["Al", 0.5354, 0.5796, 0.5856], ["Al", 0.9445, 0.1722, 0.6358], ["O", 0.4218, 0.7248, 0.9675], ["N", 0.1584, 0.5633, 0.9734], ["Al", 0.8291, 0.2976, 0.8414], ["O", 0.8726, 0.859, 0.608], ["N", 0.9525, 0.1556, 0.9703], ["Al", 0.4138, 0.6985, 0.7826], ["O", 0.8817, 0.2266, 0.4528], ["N", 0.4557, 0.5001, 0.9427], ["Al", 0.1188, 0.6272, 0.775], ["N", 0.7222, 0.7856, 0.6897], ["Al", 0.0317, 0.212, 0.9211], ["N", 0.7373, 0.7418, 0.9659], ["N", 0.4309, 0.7702, 0.4626], ["Al", 0.432, 0.0251, 0.789], ["O", 0.5564, 0.6857, 0.752], ["N", 0.3729, 0.97, 0.6022], ["N", 0.8863, 0.9522, 0.4384], ["Al", 0.0382, 0.1451, 0.7755], ["Al", 0.5216, 0.2202, 0.8605], ["Al", 0.764, 0.9236, 0.6501], ["N", 0.5741, 0.5059, 0.6453], ["Al", 0.8812, 0.6674, 0.7041], ["Al", 0.232, 0.1807, 0.8509], ["N", 0.1149, 0.0966, 0.8866], ["Al", 0.8777, 0.4593, 0.7585], ["Al", 0.0905, 0.766, 0.5414], ["O", 0.821, 0.9228, 0.8726], ["Al", 0.6504, 0.5052, 0.8411], ["Al", 0.7103, 0.188, 0.5845], ["Al", 0.7688, 0.713, 0.5706], ["N", 0.897, 0.128, 0.8209], ["Al", 0.8787, 0.811, 0.4761], ["Al", 0.4016, 0.7922, 0.8661], ["O", 0.6586, 0.3317, 0.8681], ["N", 0.3494, 0.3239, 0.8686], ["O", 0.9, 0.0303, 0.6701], ["N", 0.5381, 0.8351, 0.9015], ["Al", 0.8997, 0.4177, 0.5726], ["N", 0.4844, 0.9685, 0.7349], ["N", 0.2489, 0.7364, 0.7484], ["Al", 0.5114, 0.164, 0.5137], ["N", 0.6506, 0.5413, 0.4408], ["Al", 0.7342, 0.0148, 0.8234]]}, "definitions": "The barrier for holes is the channel's valence edge less the insulator's, and that for electrons is the insulator's conduction edge less the channel's. By our own rule, the glass's valence edge passes over one filled level for every 20 anions, which in oxides usually puts it 0.2 to 0.7 eV under the highest, and with nitrogen can put it further. Its conduction edge passes over up to as many empty levels that are spread over fewer than ten atoms.", "run_times": ["r²SCAN and HSE06 on the channel's crystal in our DFT code (8 atoms): 9 s on 16 vCPUs (AMD EPYC).", "melt, quench and vibrations of the glass with PET-MAD, 6 runs (135 atoms): 2,981 to 3,969 s each on 4 vCPUs (AMD EPYC).", "r²SCAN relaxation of the glass in our DFT code, 6 runs (135 atoms): 101 to 313 s each on 16 vCPUs (AMD EPYC, Intel Xeon).", "levels of the glass in our DFT code, once with HSE06 and twice with dielectric-dependent PBE0, 6 runs (135 atoms): 125 to 267 s each on 16 vCPUs (AMD EPYC).", "melt and quench of the insulator on the channel with PET-MAD, 10 runs (263 atoms): 1,132 to 1,681 s each on 16 vCPUs (AMD EPYC).", "r²SCAN relaxation of the stack in our DFT code, 10 runs (263 atoms): 69 to 194 s each on 16 vCPUs (AMD EPYC, Intel Xeon)."]}